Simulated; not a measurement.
{"reaction": "Ti(MeCp)(NEtMe)3 → Ti(MeCp)(NEtMe)2 + NEtMe", "what": "Loss of NEtMe from tris(ethylmethylamido)(methylcyclopentadienyl)titanium as a radical, in the gas", "ligands": {"MeCp": "methylcyclopentadienyl", "NEtMe": "ethylmethylamido"}, "about": "Each species is calculated as one uncharged molecule in vacuum, in its lowest form found, whatever its form in a real solid, liquid or vapour. Molecules are chosen to fill series, and some have never been made.", "series": ["Loss of NEtMe from M(MeCp)(NEtMe)3 as a radical, in the gas", "Loss of X from Ti(MeCp)X3 as a radical, in the gas", "Loss of NEtMe from Ti(NEtMe)3Z as a radical, in the gas"], "method": {"program": "The DFT code, in Gaussian basis sets, with all electrons and scalar relativity (X2C).", "structures": "Shapes, conformers and spins were searched with the learned potential OrbMol-v2. The lowest few of each spin were then relaxed in PBE0-D3(BJ), which also gave the harmonic vibrations. That used x2c-TZVPPall on C and H, and the energies' basis on other atoms.", "energies": "Single points on those structures, each with a search for lower electronic states, in x2c-TZVPPall (quadruple zeta from K on) with added diffuse functions, and with no counterpoise correction. Open shells are unrestricted, and so is a singlet where that lowers it. Each species has the spin that is lowest in ωB97M-V, which is the main method. ωB97M(2) is a double hybrid. Its second-order term can fail badly for a partly filled d shell, above all in the first row.", "thermal_terms": "An ideal gas at 1 bar, of rigid rotors with PBE0-D3(BJ)'s unscaled harmonic vibrations. The entropy of modes under about 100 cm⁻¹ is damped by Grimme's formula. Only one conformer counts, so entropies and free energies of floppy molecules are rough. All the methods share these terms, and the spin–orbit shift.", "charges_and_bond_orders": "Intrinsic charges and spin populations come from the DFT code's own form of intrinsic atomic orbitals, and bond orders are Wiberg–Mayer indices in similar orbitals.", "spin_orbit_coupling": "Only degenerate radicals' first-order lowering is counted, from their PBE0 orbitals, or for a free atom from the DFT code's built-in PBE atom."}, "check_against_measurements": "This reaction counts as unchecked, as the check had too few cases like it. On 30 measured transition metals' bond enthalpies (nearly all to F, Cl or methyl, and none of them to Zr or Hf), ωB97M-V is off by a mean of 18 kJ/mol (4.8%), and passes the marks that were set beforehand.", "check_of_the_search": "Of 139 random reactions that were searched again, with 2.5 times the effort and other random starts, 0 of 263 species and 2 of 32 saddles came out over 4 kJ/mol lower. The largest fall in a barrier was 41 kJ/mol (13%). The reaction enthalpies moved by a mean of 0.1 kJ/mol (0.04%). That leaves out 1 whose repeat hadn't ended.", "products_less_reactants": {"enthalpy_at_298_K_kJ_per_mol": {"ωB97M-V": 260.9, "PBE0-D3(BJ)": 258.9, "r²SCAN-D4": 272.2, "ωB97M(2)": 296.2}, "agreement": "The 4 values agree on its sign. They span 37 kJ/mol, or 14% of ωB97M-V's.", "its_parts_kJ_per_mol": {"ωB97M-V electronic energy": 274.9, "spin–orbit shift": 0.0, "PBE0-D3(BJ) zero-point energy": -16.9, "heating to 298 K": 2.9}, "PBE0-D3(BJ)_entropy_at_298_K_J_per_mol_K": 223, "ωB97M-V_Gibbs_energy_at_1_bar_kJ_per_mol": {"298 K": 194, "500 K": 149, "700 K": 105}, "D3(BJ)_dispersion's_part_of_PBE0's_value_kJ_per_mol": 41.0}, "the_broken_bond_in_PBE0-D3(BJ)": {"ligand": "NEtMe", "distances_Å": {"Ti–N": 1.935}, "bond_order": 0.93, "relaxed_force_constant_N_per_m": 264, "ligand's_intrinsic_charge_e": -0.34, "ligand's_Bader_charge_e": -0.54, "electronic_energy_to_part_the_unrelaxed_fragments_kJ_per_mol": 331, "their_relaxation_afterwards_kJ_per_mol": {"the rest": -49, "the ligand": -10}}, "ceilings_on_the_rate": {"method": "A rough ceiling, as no path was searched: the equilibrium constant, times the rate at which the two products would rejoin if every collision of hard spheres 5 Å across did so, and at most kT/h. A barrier to rejoining, a change of spin or the need to line up makes the real rate lower, perhaps by powers of ten. It's the forward rate alone, in the high-pressure limit, so a small molecule at a reactor's pressure can be far slower, and a surface far faster. The rates aren't checked against measurements, and an error of 10 kJ/mol changes one 8-fold at 300 °C. The methods share their entropies, whose error can be tenfold too, and isn't in the spread.", "200 °C": {"log10_of_the_rate_per_s": {"ωB97M-V": -7.4, "PBE0-D3(BJ)": -7.2, "r²SCAN-D4": -8.6, "ωB97M(2)": -11.3}, "spread_across_methods_in_powers_of_ten": 4.1, "in_ωB97M-V": {"set_by": "the products' parting", "ΔH_kJ_per_mol": 260, "log10_of_the_prefactor_of_exp(−ΔH/RT)_per_s": 21.3}}, "300 °C": {"log10_of_the_rate_per_s": {"ωB97M-V": -2.4, "PBE0-D3(BJ)": -2.2, "r²SCAN-D4": -3.4, "ωB97M(2)": -5.6}, "spread_across_methods_in_powers_of_ten": 3.4, "in_ωB97M-V": {"set_by": "the products' parting", "ΔH_kJ_per_mol": 259, "log10_of_the_prefactor_of_exp(−ΔH/RT)_per_s": 21.2}}, "400 °C": {"log10_of_the_rate_per_s": {"ωB97M-V": 1.1, "PBE0-D3(BJ)": 1.2, "r²SCAN-D4": 0.2, "ωB97M(2)": -1.7}, "spread_across_methods_in_powers_of_ten": 2.9, "in_ωB97M-V": {"set_by": "the products' parting", "ΔH_kJ_per_mol": 257, "log10_of_the_prefactor_of_exp(−ΔH/RT)_per_s": 21.0}}}, "species": [{"species": "Ti(MeCp)(NEtMe)3", "name": "tris(ethylmethylamido)(methylcyclopentadienyl)titanium", "formula": "C15H31N3Ti", "spin": "singlet", "starts_relaxed": {"by the learned potential": 60, "by DFT, until clearly higher": 2}, "in_PBE0-D3(BJ)": {"bonds_to_the_centre": [{"ligand": "MeCp", "count": 1, "binds": "by 5 of its 5 possible donor atoms", "distances_Å": {"Ti–C": [2.385, 2.388, 2.425, 2.426, 2.438]}, "sum_of_those_bonds'_orders": 1.0, "ligand's_intrinsic_charge_e": -0.39}, {"ligand": "NEtMe", "count": 2, "distances_Å": {"Ti–N": 1.914}, "bond_order": 0.99, "relaxed_force_constant_N_per_m": 280, "ligand's_intrinsic_charge_e": -0.29}, {"ligand": "NEtMe", "count": 1, "distances_Å": {"Ti–N": 1.935}, "bond_order": 0.93, "relaxed_force_constant_N_per_m": 264, "ligand's_intrinsic_charge_e": -0.34}], "angles_degrees": {"MeCp–Ti–N": [115, 117, 118], "N–Ti–N": [99, 101, 105]}, "centre's_charge_e": {"intrinsic": 1.29, "Bader": 2.04}, "dipole_moment_D": 0.31, "highest_filled_level_eV": -5.57, "orbital_gap_eV": 4.9, "zero_point_energy_kJ_per_mol": 1166.1, "entropy_at_298_K_J_per_mol_K": 683, "strongest_harmonic_infrared_bands_[cm⁻¹,km/mol]": [[1023, 240], [2967, 237], [2978, 266], [3010, 121], [3047, 139]], "atoms_Å": "Ti 0.000 0.000 0.000; C -0.154 -2.225 -0.986; C 0.945 -2.232 -0.097; C 1.089 -3.096 1.110; C 1.894 -1.322 -0.606; C 1.381 -0.755 -1.792; C 0.114 -1.324 -2.029; H -1.048 -2.818 -0.874; H 0.161 -3.140 1.683; H 1.879 -2.735 1.769; H 1.349 -4.118 0.820; H 2.842 -1.083 -0.150; H 1.874 -0.008 -2.394; H -0.551 -1.086 -2.844; C 2.827 2.562 -0.068; C 1.573 2.445 0.788; N 1.171 1.082 1.059; C 1.957 0.471 2.101; H 2.652 2.122 -1.052; H 3.677 2.051 0.386; H 3.105 3.610 -0.207; H 0.754 2.958 0.284; H 1.738 2.966 1.743; H 1.871 1.038 3.040; H 1.608 -0.542 2.308; H 3.027 0.408 1.857; C -1.220 -0.909 3.752; C -1.435 0.095 2.627; N -1.358 -0.472 1.295; C -2.440 -1.395 1.051; H -1.974 -1.698 3.741; H -1.276 -0.412 4.723; H -0.238 -1.380 3.667; H -0.696 0.891 2.709; H -2.423 0.566 2.762; H -3.375 -1.018 1.491; H -2.269 -2.395 1.475; H -2.621 -1.519 -0.017; C -3.200 1.906 -0.601; C -1.738 2.233 -0.345; N -0.804 1.376 -1.062; C -0.697 1.762 -2.443; H -3.452 1.980 -1.660; H -3.420 0.891 -0.267; H -3.849 2.595 -0.056; H -1.543 2.161 0.728; H -1.543 3.280 -0.623; H 0.050 1.170 -2.966; H -1.645 1.652 -2.987; H -0.401 2.817 -2.531"}}, {"species": "Ti(MeCp)(NEtMe)2", "name": "bis(ethylmethylamido)(methylcyclopentadienyl)titanium", "formula": "C12H23N2Ti", "spin": "doublet", "⟨S²⟩_in_ωB97M-V": 0.754, "starts_relaxed": {"by the learned potential": 40, "by DFT, until clearly higher": 2}, "in_PBE0-D3(BJ)": {"bonds_to_the_centre": [{"ligand": "MeCp", "count": 1, "binds": "by 5 of its 5 possible donor atoms", "distances_Å": {"Ti–C": [2.343, 2.36, 2.364, 2.385, 2.39]}, "sum_of_those_bonds'_orders": 1.05, "ligand's_intrinsic_charge_e": -0.44}, {"ligand": "NEtMe", "count": 1, "distances_Å": {"Ti–N": 1.908}, "bond_order": 0.91, "relaxed_force_constant_N_per_m": 279, "ligand's_intrinsic_charge_e": -0.35}, {"ligand": "NEtMe", "count": 1, "distances_Å": {"Ti–N": 1.938}, "bond_order": 0.93, "relaxed_force_constant_N_per_m": 277, "ligand's_intrinsic_charge_e": -0.36}], "angles_degrees": {"MeCp–Ti–N": [122], "N–Ti–N": [116]}, "centre's_charge_e": {"intrinsic": 1.15, "Bader": 1.72}, "centre's_intrinsic_spin_population": 1.07, "dipole_moment_D": 1.18, "highest_filled_level_eV": -4.78, "orbital_gap_eV": 4.13, "zero_point_energy_kJ_per_mol": 871.5, "entropy_at_298_K_J_per_mol_K": 592, "strongest_harmonic_infrared_bands_[cm⁻¹,km/mol]": [[804, 76], [1020, 170], [2966, 366], [3046, 100], [3130, 70]], "atoms_Å": "Ti 0.000 0.000 0.000; C -1.397 -1.406 1.326; C -1.468 -0.110 1.884; C -1.058 0.288 3.262; C -2.055 0.729 0.911; C -2.330 -0.034 -0.245; C -1.927 -1.362 0.020; H -0.989 -2.276 1.820; H -1.874 0.125 3.972; H -0.201 -0.290 3.610; H -0.795 1.346 3.307; H -2.221 1.791 1.025; H -2.782 0.325 -1.157; H -1.991 -2.190 -0.668; C 2.123 2.472 1.776; C 1.944 1.716 0.467; N 0.629 1.797 -0.130; C 0.180 3.115 -0.457; H 3.121 2.301 2.184; H 1.389 2.145 2.515; H 2.005 3.547 1.633; H 2.719 2.038 -0.249; H 2.171 0.647 0.658; H 0.887 3.628 -1.126; H -0.778 3.059 -0.976; H 0.043 3.760 0.422; C 0.428 -3.339 -2.254; C 0.947 -2.770 -0.940; N 1.071 -1.329 -0.918; C 2.159 -0.874 -1.755; H -0.544 -2.906 -2.500; H 0.315 -4.424 -2.185; H 1.104 -3.132 -3.085; H 0.280 -3.080 -0.134; H 1.925 -3.226 -0.718; H 2.014 -1.134 -2.811; H 3.120 -1.312 -1.442; H 2.255 0.212 -1.714"}}, {"species": "NEtMe", "name": "ethylmethylaminyl radical", "formula": "C3H8N", "smiles": "CC[N]C", "spin": "doublet", "⟨S²⟩_in_ωB97M-V": 0.754}], "run_times": ["search over shapes, conformers and spins, with the learned potential OrbMol-v2, 3 runs (12 to 50 atoms): 22 to 1,646 s each on 4 vCPUs (AMD EPYC, Intel Xeon).", "PBE0-D3(BJ) relaxations and vibrations, in the DFT code (50 atoms): 836 s on 32 vCPUs (AMD EPYC).", "single points in four functionals, with PBE0's charges and bond orders, in the DFT code (50 atoms): 367 s on 32 vCPUs (AMD EPYC).", "PBE0-D3(BJ) relaxations and vibrations, in the DFT code (38 atoms): 1,539 s on 16 vCPUs (AMD EPYC).", "single points in four functionals, with PBE0's charges and bond orders, in the DFT code (38 atoms): 676 s on 16 vCPUs (AMD EPYC).", "PBE0-D3(BJ) relaxations and vibrations, in the DFT code (12 atoms): 32 s on 4 vCPUs (AMD EPYC).", "single points in four functionals, with PBE0's charges and bond orders, in the DFT code (12 atoms): 47 s on 4 vCPUs (AMD EPYC).", "PBE0-D3(BJ) single points of the two unrelaxed fragments, in the DFT code (38 atoms): 41 s on 16 vCPUs (AMD EPYC)."]}